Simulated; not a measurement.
{"formula": "Pb3MnCl8", "space_group": "C222", "property": "effective masses", "method": {"name": "r²SCAN+U+rVV10 without spin–orbit coupling or phonons, as the bare bands' conductivity masses, averaged over each edge's carriers at 300 K", "program": "The DFT code and BoltzTraP2 26.3.1", "known_error": "We have no test on magnets, whose masses depend strongly on the functional and the U."}, "notes": ["A carrier's mass is the harmonic mean over directions.", "The distance to the next band is the least at one k-point, among the states within 0.1 eV of the edge.", "A density-of-states mass is that of one band with both spins which would hold as many carriers.", "Spin–orbit coupling on its heavy atoms can change the masses markedly.", "The moments are held in their order, which a real crystal may have lost at 300 K. Another order, even of nearly the same energy, can halve or double a heavy mass.", "These masses can depend strongly on the U, and with the same U two codes differed by a quarter in one of our tests. Real carriers in such a crystal may hop as small polarons, which are left out.", "Coordinates of k are in the reciprocal axes of the conventional cell.", "The remaining notes are on the crystal's structure and ground state.", "In our tests on five chlorides and bromides, the gap in r²SCAN with a U was up to 1.5 eV too narrow.", "With spin–orbit coupling a gap in r²SCAN+U+rVV10 is usually too narrow, so it needn't be nearer the real one than the gap without.", "r²SCAN+U+rVV10 can choose the wrong magnetic order, or give one to a crystal that really has none."], "caution": "The crystal's structure or ground state is in some doubt; see the notes after the results.", "values": {"electron_mass_mₑ": 0.48, "electron_masses_by_direction_mₑ": {"along c": 0.31, "along a": 0.38, "along b": 2.2}, "electron_density_of_states_mass_mₑ": 0.63, "effective_density_of_conduction_states_at_300_K_per_cm3": 1.3e+19, "conduction_bottom_at": "zone-boundary point k = (0, 1, 0)", "distance_to_the_next_conduction_band_of_its_spin_eV": 0.16, "distance_to_the_conduction_bottom_of_the_other_spin_eV": 0.0, "hole_mass_mₑ": 0.49, "hole_masses_by_direction_mₑ": {"along c": 0.32, "along a": 0.33, "along b": 25}, "hole_density_of_states_mass_mₑ": 0.69, "effective_density_of_valence_states_at_300_K_per_cm3": 1.4e+19, "valence_top_at": "Γ", "distance_to_the_next_valence_band_of_its_spin_eV": 0.36, "distance_to_the_valence_top_of_the_other_spin_eV": 0.09}, "structure": {"cell": {"a": 7.932, "b": 11.784, "c": 8.166}, "sites": [["Pb", "2a", 0, 0, 0], ["Pb", "4k", 0.25, 0.25, 0.7436], ["Mn", "2d", 0, 0, 0.5], ["Cl", "4g", 0, 0.2454, 0], ["Cl", "4h", 0, 0.2156, 0.5], ["Cl", "8l", 0.2295, 0.0048, 0.7227]], "relaxed_in": "r²SCAN+U+rVV10 (U = 1.7 eV on Mn)", "starting_structure": "a calculated one from the Alexandria database"}, "ground_state": {"method": "r²SCAN+U+rVV10", "program": "dft", "energy_above_hull_meV_per_atom": 94, "magnetic_order": "ferromagnetic", "kind_of_order_is_decided_in_this_method": false}, "notes_on_the_results": {"notes": ["The remaining notes are on the crystal's structure and ground state.", "The magnetic order is undecided, since the lowest states are too close to rank with confidence. The spins lie 7.1 Å or more apart and hardly couple, so they would be paramagnetic at all but the lowest temperatures."]}, "run_times": {"this_property": ["r²SCAN+U+rVV10 single point with band energies, 6 runs (12 atoms, 128 k-points, spin-polarised): from 28 s (bands at 32 k-points) to 64 s (bands at 320 k-points) on 16 vCPUs (Intel Xeon), summing to 5.2 min.", "BoltzTraP2, band interpolation and Boltzmann transport (12 atoms, 9 bands, 640 irreducible k-points): 22 s on 4 vCPUs (AMD EPYC).", "Together these used 84 vCPU-minutes."]}}